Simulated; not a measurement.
{"formula": "C20H24CdCl2N4O10", "space_group": "P-1", "property": "refractive index and optical absorption", "method": {"name": "r²SCAN+rVV10 by independent particles, moved to HSE06's gap, without excitons, local fields, phonons or spin–orbit coupling", "program": "dft", "known_error": "In our tests on three crystals of molecules or rare-gas atoms the refractive index was 6 to 9% too high, partly because their relaxed cells are denser than the measured ones."}, "notes": ["Local fields, which are strong in a molecule or a molecular ion, would lower the index most along its bonds, and can halve the birefringence, though they hardly changed a carbonate's.", "The onsets rest on HSE06's gap, which is too narrow in such crystals, and leave out excitons, which lower a real edge and so take back much of that error, or reverse it. In our two tests, that gap lay 0.3 and 0.4 eV above the measured edge of absorption.", "The remaining notes are on the crystal's structure and ground state.", "In a crystal of molecules, the gap in r²SCAN+rVV10 was typically 35 to 45% narrower than by G₀W₀ in our tests."], "structure": {"cell": {"a": 6.998, "b": 9.335, "c": 9.578, "alpha": 79.94, "beta": 82.43, "gamma": 70.52}, "sites": [["N", "2i", 0.044, 0.1962, 0.0895], ["N", "2i", 0.2738, 0.1955, 0.455], ["H", "2i", -0.0122, 0.1688, 0.4648], ["H", "2i", 0.0427, 0.5631, 0.2198], ["H", "2i", 0.145, 0.0504, 0.5974], ["H", "2i", 0.0552, 0.3655, 0.5531], ["H", "2i", 0.1985, 0.0079, 0.4187], ["H", "2i", 0.2803, 0.2773, 0.6436], ["H", "2i", 0.2503, 0.5371, 0.7118], ["H", "2i", 0.3259, 0.1842, 0.9857], ["H", "2i", 0.3368, 0.4205, 0.0672], ["H", "2i", 0.2816, 0.4105, 0.4854], ["H", "2i", 0.4317, 0.663, 0.6237], ["H", "2i", 0.4465, 0.0712, 0.303], ["Cd", "1a", 0, 0, 0], ["C", "2i", 0.0439, 0.4582, 0.1852], ["C", "2i", 0.115, 0.7303, 0.8262], ["C", "2i", 0.1192, 0.5976, 0.7764], ["C", "2i", 0.144, 0.099, 0.4853], ["C", "2i", 0.2017, 0.249, 0.0533], ["C", "2i", 0.2076, 0.3803, 0.0993], ["C", "2i", 0.2206, 0.3204, 0.539], ["C", "2i", 0.281, 0.8023, 0.7902], ["C", "2i", 0.4304, 0.7544, 0.6792], ["C", "2i", 0.4295, 0.1672, 0.3586], ["O", "2i", 0.1054, 0.812, 0.2117], ["O", "2i", 0.2775, 0.9083, 0.8578], ["O", "2i", 0.3348, 0.6517, 0.3776], ["O", "2i", 0.4192, 0.8535, 0.2221], ["O", "2i", 0.4145, 0.6341, 0.1317], ["Cl", "2i", 0.3217, 0.7367, 0.2355]], "relaxed_in": "r²SCAN+rVV10", "starting_structure": "a measured one from the Crystallography Open Database"}, "values": {"refractive_index_at_long_wavelengths": 1.81, "electronic_permittivity": 3.31, "refractive_index_at_589_nm": 1.92, "refractive_index_at_589_nm_by_polarisation": {"at 46° from c": 1.58, "at 25° from b": 1.82, "at 33° from a": 2.35}, "birefringence_at_long_wavelengths": 0.527, "birefringence_at_589_nm": 0.776, "abbe_number": 5.8, "onset_of_direct_absorption_at_1_per_μm_eV": 2.79, "onset_above_band_gap_eV": 0.05, "onset_of_direct_absorption_at_10_per_μm_eV": 2.89, "direct_absorption_at_589_nm_per_μm": 0, "efficiency_of_an_ideal_solar_cell_0.5_μm_thick_by_direct_absorption_percent": 7.0}, "ground_state": {"method": "r²SCAN+rVV10", "program": "dft", "energy_above_hull_meV_per_atom": 494, "magnetic_order": "none"}, "notes_on_the_results": {"notes": ["Every transition is moved up by 0.70 eV, which makes the least direct gap 2.79 eV, as in HSE06. The band gap in HSE06 is 2.74 eV, and without phonons nothing is absorbed between the two.", "The transition across r²SCAN+rVV10's least direct gap, at Γ, is forbidden or nearly so: its Kane energy 2|p|²/m is under 0.01 eV. The first transition at that point whose mean Kane energy is 1 eV or more lies 0.08 eV higher. But absorption is strong just above that gap, so the transition across the least direct gap doesn't describe the edge.", "Some polarisation reaches 1 per μm at 2.79 eV, and each has done so by 4.27 eV. But they don't all reach it at once until 4.68 eV.", "Up to 10 eV, the mean ε₂, smoothed by 0.1 eV, has 5 peaks, of which the lowest in energy and the most prominent are 3.3 at 3.1 eV, 1.9 at 5.6 eV, 2.5 at 6.6 eV and 1.9 at 9.5 eV.", "The mean indices, the absorption, its onsets and the efficiency are from n and k averaged over the three principal polarisations, whose permittivities are the eigenvalues of the complex tensor. The electronic permittivity is the mean of those eigenvalues in the static limit, and so needn't be the mean index squared.", "Sunlight (AM1.5G) offers 3.6 mA/cm² above the band gap of 2.74 eV, of which a film 500 nm thick on a mirror, with no reflection at its front, absorbs 3.1 by direct transitions. With only the radiative loss of a perfect absorber with that gap, a film's efficiency would be 7.0%.", "The remaining notes are on the crystal's structure and ground state.", "Its volume ends 8% smaller than in the measured structure from which it began. The calculation leaves out thermal and zero-point expansion."]}, "run_times": {"this_property": ["HSE06 single point with band energies (61 atoms, 18 k-points, bands at 6 k-points): 55 s on 32 vCPUs (Intel Xeon).", "r²SCAN+rVV10 single point with independent-particle optics (61 atoms, 36 k-points, 252 bands, k·p interpolation between the k-points): 79 s on 16 vCPUs (Intel Xeon).", "r²SCAN+rVV10 single point with independent-particle optics (61 atoms, 36 k-points, 1 k-point for the optics, 78 empty bands): 41 s on 16 vCPUs (Intel Xeon).", "Together these used 61 vCPU-minutes."]}}